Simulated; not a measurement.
{"formula": "Ni3Pd3Ge2Si", "space_group": "P-62m", "property": "plasma frequency and Fermi velocity", "method": {"name": "r²SCAN", "program": "The DFT code and BoltzTraP2 26.3.1", "known_error": "In our tests on 28 metals, its plasma frequencies missed the measured ones by 13% in the median and were mostly too high, most of all in the magnets Fe and FeSn, at 1.7 and 2.6 times the measured."}, "notes": ["BoltzTraP2 interpolated the bands from 378 irreducible k-points. The sums over the Fermi surface are at 300 K, without spin–orbit coupling. The plasma frequency is Drude's, unscreened. All electrons are taken to have one mean free path λ, which isn't calculated. Correlations that make electrons heavier are left out."], "values": {"plasma_frequency_eV": 3.84, "rms_fermi_velocity_1e5_m_per_s": 5.34, "resistivity_times_mean_free_path_1e-16_ohm_m2": 18.3, "lowest_plasma_frequency_eV": 3.74, "highest_plasma_frequency_eV": 4.03, "resistivity_times_mean_free_path_along_best_axis_1e-16_ohm_m2": 16.0, "resistivity_times_mean_free_path_along_worst_axis_1e-16_ohm_m2": 19.8}, "structure": {"cell": {"a": 6.198, "c": 3.53}, "sites": [["Ni", "3f", 0.246, 0, 0], ["Pd", "3g", 0.6061, 0, 0.5], ["Ge", "2c", "1/3", "2/3", 0], ["Si", "1b", 0, 0, 0.5]], "relaxed_in": "r²SCAN", "starting_structure": "a calculated one from the Open Quantum Materials Database"}, "ground_state": {"method": "r²SCAN", "program": "dft", "energy_above_hull_meV_per_atom": 22, "magnetic_order": "none"}, "notes_on_the_results": {"notes": ["The plasma frequency is 3.74 eV in the ab plane and 4.03 along c, with a root mean square of 3.84. On their own k-mesh, these sums have 0.26 states per eV and atom at the Fermi level.", "The resistivity times λ is 19.8 × 10⁻¹⁶ Ω m² in the ab plane and 16.0 along c, with a harmonic mean of 18.3."]}, "run_times": {"this_property": ["r²SCAN single point with band energies, 2 runs (9 atoms, 539 k-points): 25 s (bands at 70 k-points) and 37 s (bands at 160 k-points) on 4 vCPUs (AMD EPYC).", "r²SCAN single point with band energies, 3 runs (9 atoms, 539 k-points): from 19 s (bands at 320 k-points) to 23 s (bands at 378 k-points) on 16 vCPUs (AMD EPYC), summing to 63 s.", "BoltzTraP2, band interpolation and Boltzmann transport, 3 runs (9 atoms, 4 bands): from 4 s (70 irreducible k-points) to 6 s (378 irreducible k-points) on 4 vCPUs (AMD EPYC), summing to 15 s.", "Together these used 22 vCPU-minutes."]}}